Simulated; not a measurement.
{"formula": "SrLa2C", "space_group": "P-3m1", "property": "plasma frequency and Fermi velocity", "method": {"name": "r²SCAN", "program": "The DFT code and BoltzTraP2 26.3.1", "known_error": "In our tests on 28 metals, its plasma frequencies missed the measured ones by 13% in the median and were mostly too high, most of all in the magnets Fe and FeSn, at 1.7 and 2.6 times the measured."}, "notes": ["BoltzTraP2 interpolated the bands from 204 irreducible k-points. The sums over the Fermi surface are at 300 K, without spin–orbit coupling. The plasma frequency is Drude's, unscreened. All electrons are taken to have one mean free path λ, which isn't calculated. Correlations that make electrons heavier are left out.", "These are the figures of the magnetic order that is given, and can change much with that order."], "values": {"plasma_frequency_eV": 2.39, "rms_fermi_velocity_1e5_m_per_s": 2.9, "resistivity_times_mean_free_path_1e-16_ohm_m2": 25.8, "lowest_plasma_frequency_eV": 2.07, "highest_plasma_frequency_eV": 2.53, "resistivity_times_mean_free_path_along_best_axis_1e-16_ohm_m2": 23.4, "resistivity_times_mean_free_path_along_worst_axis_1e-16_ohm_m2": 32.2}, "structure": {"cell": {"a": 3.883, "c": 10.442}, "sites": [["Sr", "1a", 0, 0, 0], ["La", "2d", "1/3", "2/3", 0.3639], ["C", "1b", 0, 0, 0.5]], "relaxed_in": "r²SCAN", "starting_structure": "a calculated one from the Alexandria database"}, "ground_state": {"method": "r²SCAN", "program": "dft", "energy_above_hull_meV_per_atom": null, "magnetic_order": "antiferromagnetic"}, "notes_on_the_results": {"notes": ["The plasma frequency is 2.53 eV in the ab plane and 2.07 along c, with a root mean square of 2.39. On their own k-mesh, these sums have 0.88 states per eV and atom at the Fermi level.", "The resistivity times λ is 23.4 × 10⁻¹⁶ Ω m² in the ab plane and 32.2 along c, with a harmonic mean of 25.8.", "The remaining notes are on the crystal's structure and ground state.", "Each spin is spread over several atoms or lies between them. The spin density's absolute value adds up to 1.04 μB per formula unit, and the moments within atomic spheres, without their signs, to 0.04. The state that counts as parallel spins has a net moment of 0.19 μB per formula unit, though part of that state's own spin density is opposed, so that its absolute value adds up to 0.53. DFT often gives a metal weak moments that the real one lacks, so this one's may not be real."]}, "run_times": {"this_property": ["r²SCAN single point with band energies, 3 runs (4 atoms, 2,023 k-points, spin-polarised): from 3.4 min (bands at 320 k-points) to 8.2 min (bands at 204 k-points) on 4 vCPUs (Intel Xeon), summing to 18 min.", "BoltzTraP2, band interpolation and Boltzmann transport, 2 runs (4 atoms): 4 s (6 bands, 69 irreducible k-points) and 5 s (8 bands, 204 irreducible k-points) on 4 vCPUs (AMD EPYC).", "Together these used 74 vCPU-minutes."]}}